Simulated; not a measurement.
{"material": "amorphous SiO₂/largely crystalline HfO₂ with an oxide layer of 50% Cs and 50% Hg", "family": "dipole layers between amorphous silica and largely crystalline hafnia", "design": {"dopant": "Hg", "codopant": "Cs", "share": 50}, "added_cations_1e14_per_cm2": {"Cs": 3.63, "Hg": 3.63}, "method": "Learned potentials made this structure. NEP89 quenched the two films, and PET-MAD relaxed them, and then, with every mass set to 25 u, melted the middle of the stack at 5000 K, held it at 3200 K for 4.5 ps, cooled it to 1400 K in 9 ps and then to 100 K, and relaxed it. r²SCAN at 500 eV (PAW, Γ point, dipole correction) then relaxed it for up to 12 steps, towards 0.12 eV/Å. Atoms tagged 0 stayed where the potentials put them, and those tagged 2 moved as one body. The undoped stacks' and crystalline oxides' values were calculated beforehand in the DFT code, with the same PAW files. A threshold shift is the vacuum step of a blank, which is the same stack with a layer of HfO₂, less this stack's.", "check_against_measurements": "This method missed its check: for six elements, differences between mean shifts were 0.32 V off, where 0.25 was allowed and predicting no change gives 0.44. That supports a large change's direction, and not its size. The other quantities are unchecked. No measured shift was compared for Cs. No measured shift was compared for Hg.", "limits": "There is no silicon channel, gate metal or fixed charge, and the layer was put at the interface by hand. The potentials have no explicit long-range electrostatics. PET-MAD's energies favour large dipoles more than r²SCAN's do, so it probably exaggerates differences between layers. The slab's free faces can set its gap. The melt's height is fixed by an assumed volume for each oxide, which the added thickness mostly repeats.", "note": "This is one small glass. Its step scatters from glass to glass by 0.6 to 1.2 V, depending on the layer, so only the mean of many is a prediction. A state's shares are as the DFT code divides it among the atoms, and another division would give other shares.", "zero_of_the_shifts": "The blank only adds HfO₂ to HfO₂, which should shift nothing, yet its vacuum step lies 0.26 ± 0.05 V from that of the stack with no layer, for an unknown cause. So the zero of these shifts is unsure by about that much, and those from the blank were mostly more negative than the measured ones.", "threshold_shift_of_all_cells_V": {"mean": -1.656, "standard_error": 0.107, "cells": 99, "mean_from_the_stack_with_no_layer": -1.392}, "r2SCAN": {"vacuum_step_hafnia_less_silica_eV": 0.591, "slab_gap_eV": 2.304, "highest_filled_state_shares": {"O": 0.95, "Si": 0.0, "Hf": 0.05, "Hg": 0.0, "Cs": 0.0}, "lowest_empty_state_shares": {"O": 0.52, "Si": 0.04, "Hf": 0.02, "Hg": 0.38, "Cs": 0.03}, "threshold_shift_V": -2.446, "largest_force_left_eV_per_angstrom": 0.065, "dopants": {"Cs": {"effective_coordination_number": 4.12, "oxygen_bond_angstrom": 2.978, "share_of_its_oxygens_on_Si": 0.59, "share_of_its_oxygens_on_Hf": 0.47}, "Hg": {"effective_coordination_number": 2.23, "oxygen_bond_angstrom": 2.04, "share_of_its_oxygens_on_Si": 0.62, "share_of_its_oxygens_on_Hf": 0.38}}, "Si_O_Si_bridges": 43, "oxygens_on_one_Si": 9, "O_O_bonds": 0}, "structure_from_the_learned_potentials": {"cell_angstrom": [10.5, 10.5, 30.0], "elements": "O O O O O O O O O O Si O O Si O Si O Si Si Si O O Si O Si Si O O O O O O O O O Si Si Si Si O O O O Si Si Si Si O O O O O O Si O Si Si Si O Si Si O O O Si O O O O O O O Hf O O Hf O O O Hf Hf O Hf O Hf Hf Hf Hf O Hf O O Hf O O O Hf Hf Hf O O O O O O O O O O O O Hf Hf O Hf Hf O O O Hf O O Hf O O O O O Hf O O O O O O Hf O O Hf O O O O Hf O Hg O Hg Hg Cs Cs O Cs Cs Hg O O O", "tags": "00000010100110011001011100111000000101111111001101010010101110101011111111121122221111221121212211222221111222121122121111112121212212212211222211111111111111", "positions_angstrom": [[5.554, 1.892, 6.304], [6.562, 4.452, 5.796], [10.26, 9.547, 7.742], [0.335, 1.472, 8.86], [4.855, 10.169, 7.669], [3.696, 0.195, 5.328], [9.46, 3.644, 11.997], [0.95, 10.071, 5.415], [9.118, 9.905, 18.455], [6.982, 8.707, 7.77], [5.445, 3.518, 6.598], [3.269, 9.862, 14.346], [5.211, 1.53, 10.803], [2.313, 3.588, 6.232], [0.058, 5.784, 8.007], [4.24, 6.393, 9.656], [1.141, 2.722, 13.091], [0.138, 5.9, 6.393], [1.889, 1.726, 8.464], [8.886, 0.352, 17.129], [4.656, 7.613, 8.574], [5.752, 5.581, 9.844], [3.468, 10.036, 12.799], [8.154, 4.325, 9.964], [2.177, 0.62, 5.788], [10.296, 10.442, 9.07], [3.534, 3.175, 14.384], [9.325, 2.446, 14.312], [0.643, 7.816, 12.125], [8.821, 9.131, 5.711], [3.919, 3.954, 6.141], [5.776, 3.847, 8.188], [0.394, 7.495, 6.043], [2.238, 0.575, 7.397], [6.264, 9.827, 5.528], [5.886, 0.102, 11.222], [7.304, 8.705, 6.156], [3.695, 1.996, 10.986], [1.256, 5.907, 9.195], [7.31, 0.518, 11.833], [8.851, 0.094, 9.797], [8.996, 6.252, 11.614], [3.136, 1.176, 12.401], [2.746, 2.8, 13.12], [7.601, 5.665, 6.238], [6.919, 4.729, 8.992], [8.783, 10.496, 11.415], [5.064, 9.958, 12.469], [7.612, 5.646, 7.861], [3.815, 6.874, 11.082], [9.173, 5.46, 5.792], [9.839, 0.972, 12.167], [2.057, 3.175, 7.78], [10.387, 9.056, 6.199], [0.718, 9.795, 10.24], [5.102, 0.3, 6.184], [9.571, 7.581, 12.382], [5.566, 8.991, 8.534], [2.864, 5.591, 8.954], [10.048, 2.435, 12.886], [9.418, 4.82, 10.9], [7.103, 7.134, 5.701], [9.298, 7.438, 13.97], [1.957, 2.213, 5.366], [1.46, 8.499, 10.895], [1.336, 4.87, 5.882], [5.909, 9.546, 10.026], [8.818, 8.935, 11.865], [3.344, 3.406, 11.676], [1.343, 7.463, 9.671], [2.845, 1.585, 9.733], [0.424, 4.995, 10.305], [4.802, 2.914, 19.495], [6.472, 9.359, 19.021], [8.261, 6.913, 21.033], [1.278, 7.188, 23.14], [8.417, 1.894, 17.301], [8.262, 4.398, 20.766], [8.278, 5.823, 24.615], [10.028, 4.523, 24.244], [4.78, 1.939, 23.143], [4.78, 5.82, 24.612], [9.992, 5.542, 20.48], [8.239, 1.698, 20.93], [1.345, 2.972, 19.163], [8.168, 8.233, 19.463], [6.526, 9.772, 24.242], [6.531, 4.527, 24.242], [9.936, 7.146, 19.079], [6.454, 0.263, 20.549], [6.526, 8.3, 22.85], [9.858, 4.253, 18.874], [1.277, 1.938, 23.144], [1.318, 6.906, 20.94], [1.277, 8.628, 24.665], [8.276, 0.57, 24.619], [4.74, 8.177, 19.257], [9.974, 0.392, 20.541], [10.026, 9.774, 24.243], [3.029, 3.049, 22.858], [10.028, 3.05, 22.856], [8.275, 8.629, 24.662], [4.781, 3.38, 24.669], [4.711, 9.652, 20.752], [3.07, 6.799, 19.004], [1.254, 4.411, 20.626], [6.636, 6.889, 19.004], [4.774, 0.57, 24.614], [10.028, 8.299, 22.852], [3.028, 8.301, 22.852], [4.841, 4.369, 20.905], [8.277, 7.188, 23.137], [3.06, 5.492, 20.55], [8.277, 9.637, 20.883], [4.777, 7.188, 23.138], [3.029, 4.523, 24.245], [1.299, 1.608, 21.032], [1.279, 5.819, 24.613], [4.603, 8.072, 17.073], [6.556, 5.501, 20.509], [7.808, 10.136, 16.059], [6.386, 1.605, 19.07], [1.425, 8.02, 19.129], [6.495, 4.088, 18.914], [8.279, 3.38, 24.669], [4.79, 6.915, 20.941], [10.025, 5.771, 22.657], [1.017, 9.624, 20.348], [8.278, 1.937, 23.144], [4.754, 1.646, 21.064], [1.277, 3.377, 24.672], [3.02, 0.522, 22.658], [1.447, 3.317, 17.191], [3.028, 5.772, 22.658], [10.024, 0.521, 22.659], [2.929, 0.245, 20.487], [4.778, 8.628, 24.666], [6.525, 0.522, 22.658], [8.257, 2.899, 19.226], [10.163, 1.759, 19.128], [1.275, 0.569, 24.617], [6.53, 5.772, 22.655], [6.531, 3.05, 22.855], [3.026, 9.775, 24.243], [10.273, 0.211, 16.2], [0.162, 2.658, 15.869], [1.139, 7.898, 17.091], [6.157, 9.108, 16.489], [2.389, 8.889, 15.903], [6.385, 2.102, 14.94], [9.404, 5.774, 16.51], [2.698, 9.224, 11.662], [5.91, 6.71, 12.74], [3.426, 5.318, 16.387], [9.889, 9.093, 15.033], [3.028, 9.33, 18.957], [3.211, 4.133, 19.003], [3.068, 1.648, 19.075]]}, "structure_after_r2SCAN": {"cell_angstrom": [10.5, 10.5, 30.0], "elements": "O O O O O O O O O O Si O O Si O Si O Si Si Si O O Si O Si Si O O O O O O O O O Si Si Si Si O O O O Si Si Si Si O O O O O O Si O Si Si Si O Si Si O O O Si O O O O O O O Hf O O Hf O O O Hf Hf O Hf O Hf Hf Hf Hf O Hf O O Hf O O O Hf Hf Hf O O O O O O O O O O O O Hf Hf O Hf Hf O O O Hf O O Hf O O O O O Hf O O O O O O Hf O O Hf O O O O Hf O Hg O Hg Hg Cs Cs O Cs Cs Hg O O O", "tags": "00000010100110011001011100111000000101111111001101010010101110101011111111121122221111221121212211222221111222121122121111112121212212212211222211111111111111", "positions_angstrom": [[5.554, 1.892, 6.304], [6.562, 4.452, 5.796], [10.26, 9.547, 7.742], [0.335, 1.472, 8.86], [4.855, 10.169, 7.669], [3.696, 0.195, 5.328], [9.479, 3.467, 11.902], [0.95, 10.071, 5.415], [8.509, 9.58, 18.544], [6.982, 8.707, 7.77], [5.445, 3.518, 6.598], [3.056, 9.478, 14.371], [5.049, 1.434, 10.987], [2.313, 3.588, 6.232], [0.058, 5.784, 8.007], [4.253, 6.383, 9.651], [0.92, 2.464, 13.3], [0.138, 5.9, 6.393], [1.889, 1.726, 8.464], [8.312, 0.024, 17.219], [4.656, 7.613, 8.574], [5.769, 5.587, 9.829], [3.348, 9.808, 12.871], [8.151, 4.246, 9.917], [2.177, 0.62, 5.788], [10.296, 10.442, 9.07], [3.317, 2.831, 14.583], [8.904, 2.298, 14.184], [0.538, 7.809, 12.152], [8.821, 9.131, 5.711], [3.919, 3.954, 6.141], [5.776, 3.847, 8.188], [0.394, 7.495, 6.043], [2.238, 0.575, 7.397], [6.264, 9.827, 5.528], [5.76, 0.001, 11.311], [7.304, 8.705, 6.156], [3.516, 1.856, 11.142], [1.251, 5.853, 9.204], [7.22, 0.392, 11.835], [8.832, 0.049, 9.772], [9.009, 6.11, 11.575], [2.944, 0.953, 12.502], [2.519, 2.523, 13.31], [7.601, 5.665, 6.238], [6.919, 4.729, 8.992], [8.679, 10.358, 11.38], [4.958, 9.817, 12.551], [7.612, 5.646, 7.861], [3.843, 6.789, 11.096], [9.173, 5.46, 5.792], [9.746, 0.786, 12.17], [2.057, 3.175, 7.78], [10.387, 9.056, 6.199], [0.718, 9.767, 10.214], [5.102, 0.3, 6.184], [9.471, 7.473, 12.357], [5.566, 8.991, 8.534], [2.868, 5.59, 8.944], [9.852, 2.251, 12.897], [9.429, 4.689, 10.865], [7.103, 7.134, 5.701], [9.126, 7.284, 13.917], [1.957, 2.213, 5.366], [1.369, 8.452, 10.912], [1.336, 4.87, 5.882], [5.825, 9.531, 10.04], [8.687, 8.775, 11.749], [3.106, 3.216, 11.894], [1.279, 7.389, 9.717], [2.795, 1.577, 9.771], [0.435, 4.876, 10.261], [4.119, 2.582, 19.557], [5.81, 9.044, 19.048], [7.583, 6.55, 21.061], [0.585, 6.816, 23.187], [7.754, 1.541, 17.334], [7.573, 4.033, 20.821], [7.585, 5.45, 24.663], [9.335, 4.151, 24.292], [4.088, 1.567, 23.19], [4.088, 5.447, 24.659], [9.3, 5.211, 20.512], [7.554, 1.333, 20.973], [0.68, 2.612, 19.255], [7.496, 7.897, 19.525], [5.833, 9.399, 24.289], [5.838, 4.154, 24.29], [9.269, 6.845, 19.092], [5.782, -0.073, 20.601], [5.834, 7.927, 22.897], [9.128, 3.975, 18.886], [0.584, 1.565, 23.192], [0.629, 6.56, 20.954], [0.584, 8.256, 24.712], [7.583, 0.198, 24.667], [4.077, 7.84, 19.326], [9.294, 0.049, 20.595], [9.333, 9.401, 24.29], [2.336, 2.676, 22.906], [9.336, 2.677, 22.904], [7.582, 8.256, 24.709], [4.089, 3.007, 24.717], [4.045, 9.285, 20.802], [2.39, 6.479, 19.038], [0.55, 4.065, 20.672], [5.948, 6.568, 19.062], [4.082, 0.198, 24.662], [9.335, 7.926, 22.9], [2.335, 7.928, 22.9], [4.154, 4.013, 20.966], [7.585, 6.815, 23.185], [2.366, 5.161, 20.599], [7.6, 9.28, 20.942], [4.084, 6.815, 23.186], [2.336, 4.151, 24.292], [0.621, 1.255, 21.066], [0.586, 5.446, 24.66], [4.012, 7.774, 17.097], [5.865, 5.151, 20.559], [7.33, 9.697, 16.124], [5.717, 1.286, 19.132], [0.752, 7.708, 19.157], [5.798, 3.772, 18.957], [7.586, 3.008, 24.717], [4.099, 6.553, 20.978], [9.332, 5.398, 22.705], [0.35, 9.285, 20.385], [7.585, 1.564, 23.192], [4.061, 1.276, 21.099], [0.585, 3.005, 24.72], [2.328, 0.149, 22.706], [0.78, 2.991, 17.281], [2.335, 5.4, 22.706], [9.331, 0.149, 22.707], [2.265, -0.099, 20.539], [4.085, 8.255, 24.713], [5.832, 0.149, 22.706], [7.568, 2.575, 19.292], [9.462, 1.457, 19.197], [0.582, 0.196, 24.664], [5.837, 5.399, 22.702], [5.838, 2.678, 22.903], [2.334, 9.402, 24.29], [9.726, -0.008, 16.326], [-0.475, 2.432, 15.909], [0.548, 7.684, 17.062], [5.629, 8.749, 16.562], [2.025, 8.592, 15.999], [6.018, 1.7, 14.988], [8.776, 5.576, 16.55], [2.669, 9.083, 11.621], [5.814, 6.453, 12.858], [2.729, 5.007, 16.482], [9.539, 8.879, 15.129], [2.372, 9.008, 18.985], [2.524, 3.805, 19.067], [2.388, 1.311, 19.128]]}, "run_times": ["melt and quench of 2 cells with the learned potential PET-MAD, 64 runs (158 atoms): 2,548 to 8,130 s each on 4 vCPUs (AMD EPYC, Intel Xeon).", "r²SCAN relaxation, 119 runs (158 atoms): 164 to 1,508 s each on 16 vCPUs (AMD EPYC, Intel Xeon).", "HSE06 single point, 3 runs (158 atoms): 474 to 675 s each on 16 vCPUs (AMD EPYC)."]}